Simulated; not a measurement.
{"material": "amorphous La₀.₇Al₀.₃O₁.₅ on Ge", "family": "amorphous insulators on silicon, germanium and other cubic channels", "design": {"channel": "Ge", "host": "La", "guest": "Al", "share": 0.3, "nitrogen": 0}, "what": "one periodic stack of amorphous La₀.₇Al₀.₃O₁.₅ and Ge(001), with two interfaces", "formula": "Al15La35Ge88O91", "method": "A stack is periodic, with two abrupt interfaces on Ge(001), and has no native oxide, interlayer, hydrogen or fixed charge. The insulator has just enough extra anions to take the electrons of the faces' cut bonds. The insulator was melted and quenched between the faces by the learned potential PET-MAD, with every mass set to 25 u, under restraints that keep the channel whole, its back bonds free of anions, the anions apart and the film unpolarised. Then r²SCAN relaxed it for up to about eight steps at one k-point, with the channel's inner planes held, and lined up the two sides by the potentials at their atoms. The insulator's edges are medians over 6 cells of the glass alone, which PET-MAD quenched and r²SCAN relaxed. They are from PBE0 with 1/ε∞ of exact exchange, in one snapshot of PET-MAD's zero-point and 300 K vibrations. The channel's edges are HSE06's at r²SCAN's lattice, with the valence edge raised as spin–orbit coupling raises r²SCAN's. The code is our DFT code, but for the channel's lattice and spin–orbit shift and the glass's ε∞, which are VASP's.", "check_against_measurements": {"summary": "This method failed its check, against internal photoemission from one group on 12 channels and photoemission from seven groups on silicon. Between channels, a change in the insulator's conduction edge over the channel's valence edge was 0.68 eV off (root mean square), where 0.5 was allowed and predicting no change gives 0.70. A change of insulator was 0.69 eV off for electrons, against 0.64, and 0.87 for holes, against 0.92. Without silica, both were about twice as far off as predicting no change. Against internal photoemission, the conduction edges of insulators other than silica lay 0.5 eV too low on silicon, on average, and 0.5 eV too high on germanium. Barriers for holes were 0.7 eV too high on average, and Al₂O₃'s and HfO₂'s on silicon 0.9 to 2.3 eV too high. Nine of the alloy channels weren't compared, SiGe among them. The channel's gap, which the barrier for electrons subtracts, is unchecked, as are the density, the permittivity and the bonds.", "properties": {}}, "caveats": ["The potential feels no long-range field, and it sets where the ions near the interface end up, and so the interface's dipole. Melting eight pairs again in r²SCAN moved their mean barriers by up to 0.7 eV, and the standard errors leave that out.", "A stack has a gap if r²SCAN gives it over 0.3 eV at its one k-point. The others are averaged in, and the mean is unsound if they are the majority.", "By our own rule, a cell is partly crystallised if its cations' strongest Bragg peak is over half a perfect crystal's. Glassy ones have 0.15 to 0.4 of it, and some lie between.", "The hybrid's gaps of these glasses can miss those of real films by about 2 eV either way. Silica's is 9.9 eV against a measured 8.9 (Afanas'ev and Stesmans, 2000)."], "against_photoemission": "This very pair wasn't compared. In the check's Hf₂La₂O₇ on Ge, the insulator's conduction edge over the channel's valence edge is 0.71 eV above one group's measured value, and the barrier for holes is 0.65 eV below what follows from that group's gap of the insulator. This design may miss by another amount.", "this_stack": {"electron_barrier_ev": 3.088, "hole_barrier_ev": 1.8, "r2scan_gap_at_one_k_point_ev": 0.068}, "mean_of_all_stacks": {"electron_barrier_ev": 2.825, "hole_barrier_ev": 2.063, "percent_with_a_gap": 90.0}, "partly_crystallised": false, "strongest_bragg_peak_of_the_cations": 0.198, "mean_atom_of_the_channel_faces": {"bonds_to_insulator_anions": 1.938, "bonds_to_insulator_cations": 0.062, "bonds_along_the_face": 0.0, "share_with_under_four_bonds": 0.062}, "largest_force_left_ev_angstrom": 0.153, "quench_ps": 14.1, "structure_from_learned_potential": {"lattice_angstrom": [[11.361, 0.0, 0.0], [0.0, 11.361, 0.0], [0.0, 0.0, 33.622]], "sites_fractional": [["Ge", 0.0205, 0.0293, 0.4263], ["Ge", 0.2392, 0.2301, 0.4252], ["Ge", 0.976, 0.5018, 0.4198], ["Ge", 0.2674, 0.743, 0.431], ["Ge", 0.4645, 0.9679, 0.4237], ["Ge", 0.7812, 0.2641, 0.4162], ["Ge", 0.529, 0.5177, 0.4244], ["Ge", 0.7274, 0.7348, 0.4208], ["Ge", 0.13, 0.3811, 0.3848], ["Ge", 0.3653, 0.1152, 0.3807], ["Ge", 0.1266, 0.8691, 0.3882], ["Ge", 0.3816, 0.624, 0.3828], ["Ge", 0.6258, 0.3728, 0.3804], ["Ge", 0.889, 0.1229, 0.3768], ["Ge", 0.616, 0.8748, 0.3808], ["Ge", 0.8644, 0.6291, 0.377], ["Ge", 0.0091, 0.2577, 0.3381], ["Ge", 0.2428, 0.9911, 0.3392], ["Ge", 0.0017, 0.7535, 0.3404], ["Ge", 0.2528, 0.5016, 0.3404], ["Ge", 0.4964, 0.245, 0.3399], ["Ge", 0.7488, 0.9993, 0.3392], ["Ge", 0.4985, 0.749, 0.3379], ["Ge", 0.7463, 0.4973, 0.3366], ["Ge", 0.125, 0.125, 0.2957], ["Ge", 0.375, 0.375, 0.2957], ["Ge", 0.125, 0.625, 0.2957], ["Ge", 0.375, 0.875, 0.2957], ["Ge", 0.625, 0.125, 0.2957], ["Ge", 0.875, 0.375, 0.2957], ["Ge", 0.625, 0.625, 0.2957], ["Ge", 0.875, 0.875, 0.2957], ["Ge", 0.0, 0.0, 0.2534], ["Ge", 0.25, 0.25, 0.2534], ["Ge", 0.0, 0.5, 0.2534], ["Ge", 0.25, 0.75, 0.2534], ["Ge", 0.5, 0.0, 0.2534], ["Ge", 0.75, 0.25, 0.2534], ["Ge", 0.5, 0.5, 0.2534], ["Ge", 0.75, 0.75, 0.2534], ["Ge", 0.125, 0.375, 0.2112], ["Ge", 0.375, 0.125, 0.2112], ["Ge", 0.125, 0.875, 0.2112], ["Ge", 0.375, 0.625, 0.2112], ["Ge", 0.625, 0.375, 0.2112], ["Ge", 0.875, 0.125, 0.2112], ["Ge", 0.625, 0.875, 0.2112], ["Ge", 0.875, 0.625, 0.2112], ["Ge", 0.0, 0.25, 0.169], ["Ge", 0.25, 0.0, 0.169], ["Ge", 0.0, 0.75, 0.169], ["Ge", 0.25, 0.5, 0.169], ["Ge", 0.5, 0.25, 0.169], ["Ge", 0.75, 0.0, 0.169], ["Ge", 0.5, 0.75, 0.169], ["Ge", 0.75, 0.5, 0.169], ["Ge", 0.125, 0.125, 0.1267], ["Ge", 0.375, 0.375, 0.1267], ["Ge", 0.125, 0.625, 0.1267], ["Ge", 0.375, 0.875, 0.1267], ["Ge", 0.625, 0.125, 0.1267], ["Ge", 0.875, 0.375, 0.1267], ["Ge", 0.625, 0.625, 0.1267], ["Ge", 0.875, 0.875, 0.1267], ["Ge", 0.0045, 0.0012, 0.0838], ["Ge", 0.2511, 0.2499, 0.0821], ["Ge", 0.9981, 0.5023, 0.0838], ["Ge", 0.2577, 0.7444, 0.0854], ["Ge", 0.5011, 0.0, 0.087], ["Ge", 0.7538, 0.2506, 0.084], ["Ge", 0.5075, 0.4944, 0.0827], ["Ge", 0.7561, 0.7429, 0.0835], ["Ge", 0.1264, 0.3842, 0.0413], ["Ge", 0.3878, 0.1248, 0.0431], ["Ge", 0.1429, 0.8797, 0.0456], ["Ge", 0.3861, 0.625, 0.042], ["Ge", 0.6458, 0.3835, 0.0392], ["Ge", 0.8873, 0.1346, 0.0418], ["Ge", 0.6287, 0.8762, 0.0476], ["Ge", 0.8705, 0.6138, 0.0371], ["Ge", 0.9938, 0.2761, 0.9964], ["Ge", 0.2941, 0.9735, 0.002], ["Ge", 0.0242, 0.7451, 0.0072], ["Ge", 0.2441, 0.5205, 0.9995], ["Ge", 0.5318, 0.234, 0.0018], ["Ge", 0.7417, 0.0134, 0.0083], ["Ge", 0.5023, 0.7672, 0.002], ["Ge", 0.7691, 0.4832, 0.9841], ["La", 0.8999, 0.946, 0.9107], ["O", 0.3915, 0.0361, 0.8858], ["O", 0.1526, 0.6517, 0.9854], ["O", 0.6307, 0.9704, 0.6993], ["La", 0.5444, 0.2054, 0.5949], ["La", 0.251, 0.0141, 0.6198], ["O", 0.3956, 0.8661, 0.9798], ["O", 0.6174, 0.5961, 0.701], ["Al", 0.1843, 0.7255, 0.5724], ["O", 0.8792, 0.3671, 0.9745], ["Al", 0.7443, 0.9251, 0.7314], ["O", 0.0145, 0.8074, 0.9591], ["La", 0.9308, 0.2709, 0.8955], ["O", 0.8524, 0.8292, 0.7143], ["O", 0.0574, 0.4041, 0.7718], ["O", 0.2426, 0.0546, 0.9634], ["O", 0.4903, 0.0104, 0.6285], ["O", 0.369, 0.6118, 0.8954], ["O", 0.6321, 0.6257, 0.4425], ["O", 0.9911, 0.586, 0.4639], ["La", 0.2418, 0.2733, 0.532], ["La", 0.2468, 0.184, 0.9134], ["Al", 0.1397, 0.5232, 0.7871], ["La", 0.1136, 0.2166, 0.8002], ["O", 0.6648, 0.829, 0.7625], ["O", 0.8576, 0.4821, 0.5369], ["O", 0.0622, 0.2356, 0.9525], ["O", 0.4936, 0.4574, 0.4708], ["O", 0.7041, 0.2857, 0.5403], ["O", 0.4824, 0.4584, 0.6457], ["O", 0.4938, 0.2671, 0.9526], ["O", 0.313, 0.1576, 0.8129], ["O", 0.6249, 0.6302, 0.8878], ["O", 0.5071, 0.9904, 0.8105], ["O", 0.7626, 0.6171, 0.81], ["La", 0.787, 0.6459, 0.7359], ["O", 0.2311, 0.4129, 0.6871], ["O", 0.0676, 0.5969, 0.9105], ["La", 0.9107, 0.6353, 0.8666], ["O", 0.7492, 0.2001, 0.4631], ["La", 0.4518, 0.5965, 0.5282], ["O", 0.0621, 0.071, 0.6398], ["O", 0.1527, 0.19, 0.7272], ["O", 0.3177, 0.4638, 0.553], ["O", 0.9023, 0.2185, 0.8151], ["O", 0.8147, 0.0606, 0.746], ["Al", 0.3671, 0.0293, 0.8341], ["O", 0.5722, 0.6973, 0.9613], ["O", 0.1216, 0.1401, 0.446], ["O", 0.2963, 0.4571, 0.9563], ["O", 0.3251, 0.7485, 0.5507], ["La", 0.3957, 0.6069, 0.7703], ["O", 0.1276, 0.8655, 0.5838], ["O", 0.5788, 0.192, 0.8548], ["O", 0.809, 0.6877, 0.5904], ["O", 0.1219, 0.303, 0.8681], ["O", 0.3294, 0.2308, 0.628], ["La", 0.4702, 0.8214, 0.6847], ["O", 0.075, 0.6561, 0.539], ["O", 0.37, 0.8577, 0.4507], ["O", 0.9501, 0.0003, 0.4713], ["O", 0.5556, 0.2026, 0.6773], ["Al", 0.6235, 0.6233, 0.8355], ["O", 0.1718, 0.6315, 0.6151], ["O", 0.7217, 0.0905, 0.6275], ["O", 0.7551, 0.0212, 0.8248], ["La", 0.7384, 0.9895, 0.4925], ["O", 0.8016, 0.4248, 0.7413], ["La", 0.1695, 0.7048, 0.6869], ["Al", 0.1499, 0.9135, 0.8749], ["Al", 0.5324, 0.8492, 0.7873], ["O", 0.5183, 0.7333, 0.8227], ["Al", 0.8717, 0.0739, 0.7966], ["O", 0.0987, 0.0516, 0.8885], ["O", 0.3784, 0.6321, 0.6981], ["O", 0.0132, 0.1837, 0.5472], ["La", 0.7697, 0.3872, 0.8084], ["La", 0.6564, 0.5803, 0.6288], ["O", 0.3259, 0.2552, 0.4673], ["La", 0.2118, 0.4911, 0.8764], ["La", 0.9705, 0.551, 0.6093], ["O", 0.1084, 0.4141, 0.503], ["O", 0.8484, 0.9045, 0.5414], ["O", 0.7882, 0.4101, 0.6116], ["O", 0.9769, 0.5791, 0.6788], ["La", 0.4304, 0.9251, 0.5265], ["O", 0.8514, 0.4356, 0.868], ["O", 0.0166, 0.021, 0.7869], ["La", 0.0322, 0.3845, 0.7028], ["La", 0.0555, 0.9847, 0.5361], ["Al", 0.6022, 0.0636, 0.6605], ["O", 0.1119, 0.8623, 0.7256], ["O", 0.8791, 0.3802, 0.4358], ["La", 0.4905, 0.4752, 0.9222], ["Al", 0.7339, 0.4215, 0.5621], ["La", 0.4139, 0.804, 0.8896], ["O", 0.5274, 0.0318, 0.4667], ["O", 0.7812, 0.8012, 0.4639], ["Al", 0.1219, 0.7166, 0.9355], ["O", 0.6324, 0.2185, 0.7801], ["O", 0.5951, 0.8807, 0.9071], ["Al", 0.1156, 0.5697, 0.4967], ["Al", 0.6279, 0.1011, 0.8157], ["O", 0.2867, 0.8611, 0.6623], ["O", 0.2767, 0.4674, 0.8066], ["La", 0.2804, 0.4438, 0.6209], ["O", 0.2349, 0.6474, 0.4713], ["O", 0.3805, 0.3587, 0.8814], ["O", 0.5852, 0.7962, 0.5336], ["O", 0.7877, 0.9343, 0.9681], ["La", 0.5451, 0.2561, 0.4873], ["O", 0.0219, 0.8385, 0.8578], ["O", 0.4417, 0.2444, 0.5407], ["O", 0.631, 0.1132, 0.9886], ["O", 0.6112, 0.5158, 0.5622], ["O", 0.5645, 0.487, 0.8202], ["La", 0.3457, 0.2579, 0.6987], ["La", 0.9221, 0.3148, 0.505], ["O", 0.2571, 0.0519, 0.5467], ["La", 0.6852, 0.8887, 0.5909], ["O", 0.4549, 0.418, 0.7342], ["Al", 0.4818, 0.515, 0.694], ["La", 0.1103, 0.8214, 0.7902], ["O", 0.8144, 0.7603, 0.9099], ["La", 0.7205, 0.2481, 0.7173], ["O", 0.0546, 0.3726, 0.6228], ["O", 0.5829, 0.7628, 0.6307], ["O", 0.4174, 0.8104, 0.7553], ["La", 0.0176, 0.0358, 0.709], ["La", 0.9243, 0.2086, 0.6176], ["La", 0.8406, 0.6902, 0.5237], ["Al", 0.6662, 0.7484, 0.9202], ["O", 0.1884, 0.6373, 0.7553], ["O", 0.2118, 0.8153, 0.9103], ["O", 0.9055, 0.2272, 0.6864], ["O", 0.2607, 0.9089, 0.8352], ["O", 0.0784, 0.6096, 0.8245], ["O", 0.8, 0.1236, 0.9083], ["La", 0.4475, 0.3206, 0.8176], ["O", 0.5996, 0.0388, 0.5467], ["La", 0.597, 0.0887, 0.9138]]}, "structure_after_r2scan": {"lattice_angstrom": [[11.361, 0.0, 0.0], [0.0, 11.361, 0.0], [0.0, 0.0, 33.622]], "sites_fractional": [["Ge", 0.0157, 0.0284, 0.4266], ["Ge", 0.2395, 0.2277, 0.4258], ["Ge", 0.9754, 0.496, 0.4168], ["Ge", 0.2662, 0.7405, 0.429], ["Ge", 0.46, 0.9667, 0.4218], ["Ge", 0.7772, 0.2604, 0.4143], ["Ge", 0.5311, 0.5143, 0.425], ["Ge", 0.7311, 0.7308, 0.4183], ["Ge", 0.1325, 0.3782, 0.3843], ["Ge", 0.3621, 0.1144, 0.3793], ["Ge", 0.1218, 0.8672, 0.3885], ["Ge", 0.3835, 0.6211, 0.3823], ["Ge", 0.6237, 0.371, 0.3795], ["Ge", 0.8876, 0.1202, 0.3758], ["Ge", 0.6157, 0.8725, 0.3801], ["Ge", 0.8661, 0.6256, 0.3744], ["Ge", 0.009, 0.2561, 0.338], ["Ge", 0.2395, 0.9883, 0.3389], ["Ge", 0.0019, 0.7534, 0.3391], ["Ge", 0.2531, 0.5005, 0.3398], ["Ge", 0.4948, 0.2434, 0.3392], ["Ge", 0.7475, 0.9979, 0.3386], ["Ge", 0.4978, 0.7475, 0.3375], ["Ge", 0.744, 0.4952, 0.336], ["Ge", 0.125, 0.125, 0.2957], ["Ge", 0.375, 0.375, 0.2957], ["Ge", 0.125, 0.625, 0.2957], ["Ge", 0.375, 0.875, 0.2957], ["Ge", 0.625, 0.125, 0.2957], ["Ge", 0.875, 0.375, 0.2957], ["Ge", 0.625, 0.625, 0.2957], ["Ge", 0.875, 0.875, 0.2957], ["Ge", 0.0, 0.0, 0.2534], ["Ge", 0.25, 0.25, 0.2534], ["Ge", 0.0, 0.5, 0.2534], ["Ge", 0.25, 0.75, 0.2534], ["Ge", 0.5, 0.0, 0.2534], ["Ge", 0.75, 0.25, 0.2534], ["Ge", 0.5, 0.5, 0.2534], ["Ge", 0.75, 0.75, 0.2534], ["Ge", 0.125, 0.375, 0.2112], ["Ge", 0.375, 0.125, 0.2112], ["Ge", 0.125, 0.875, 0.2112], ["Ge", 0.375, 0.625, 0.2112], ["Ge", 0.625, 0.375, 0.2112], ["Ge", 0.875, 0.125, 0.2112], ["Ge", 0.625, 0.875, 0.2112], ["Ge", 0.875, 0.625, 0.2112], ["Ge", 0.0, 0.25, 0.169], ["Ge", 0.25, 0.0, 0.169], ["Ge", 0.0, 0.75, 0.169], ["Ge", 0.25, 0.5, 0.169], ["Ge", 0.5, 0.25, 0.169], ["Ge", 0.75, 0.0, 0.169], ["Ge", 0.5, 0.75, 0.169], ["Ge", 0.75, 0.5, 0.169], ["Ge", 0.125, 0.125, 0.1267], ["Ge", 0.375, 0.375, 0.1267], ["Ge", 0.125, 0.625, 0.1267], ["Ge", 0.375, 0.875, 0.1267], ["Ge", 0.625, 0.125, 0.1267], ["Ge", 0.875, 0.375, 0.1267], ["Ge", 0.625, 0.625, 0.1267], ["Ge", 0.875, 0.875, 0.1267], ["Ge", 0.0009, 0.0036, 0.0839], ["Ge", 0.2487, 0.252, 0.0825], ["Ge", 0.9996, 0.5002, 0.084], ["Ge", 0.2527, 0.7485, 0.0853], ["Ge", 0.4977, 0.0034, 0.0871], ["Ge", 0.7532, 0.2506, 0.0842], ["Ge", 0.501, 0.4991, 0.0833], ["Ge", 0.7517, 0.7476, 0.0841], ["Ge", 0.1236, 0.3831, 0.0393], ["Ge", 0.3824, 0.1277, 0.0427], ["Ge", 0.1382, 0.8843, 0.0444], ["Ge", 0.3776, 0.6275, 0.0417], ["Ge", 0.6306, 0.3781, 0.041], ["Ge", 0.8803, 0.1329, 0.0405], ["Ge", 0.6217, 0.8781, 0.0473], ["Ge", 0.8739, 0.623, 0.0397], ["Ge", 0.9851, 0.2756, 0.9958], ["Ge", 0.2876, 0.98, 0.0011], ["Ge", 0.0225, 0.7483, 0.0061], ["Ge", 0.2367, 0.5252, 0.9979], ["Ge", 0.5241, 0.2339, 0.9993], ["Ge", 0.7305, 0.015, 0.0074], ["Ge", 0.4924, 0.7697, 0.0024], ["Ge", 0.7658, 0.4849, 0.9946], ["La", 0.8801, 0.9447, 0.9097], ["O", 0.3569, 0.0296, 0.8785], ["O", 0.1434, 0.6539, 0.9828], ["O", 0.6518, 0.937, 0.6827], ["La", 0.5115, 0.2419, 0.6076], ["La", 0.2353, 0.0217, 0.6186], ["O", 0.3849, 0.8679, 0.981], ["O", 0.5911, 0.6104, 0.6953], ["Al", 0.1817, 0.7312, 0.5691], ["O", 0.8655, 0.3712, 0.9792], ["Al", 0.7297, 0.9206, 0.7288], ["O", 0.0013, 0.807, 0.9582], ["La", 0.9021, 0.2685, 0.8927], ["O", 0.8515, 0.8239, 0.7319], ["O", 0.0178, 0.406, 0.7676], ["O", 0.2426, 0.0634, 0.9622], ["O", 0.4821, 0.0091, 0.6249], ["O", 0.3381, 0.6097, 0.8881], ["O", 0.638, 0.6214, 0.4415], ["O", 0.9925, 0.5851, 0.4584], ["La", 0.2309, 0.2762, 0.5339], ["La", 0.2193, 0.1765, 0.9066], ["Al", 0.1005, 0.5248, 0.7827], ["La", 0.0791, 0.222, 0.7962], ["O", 0.6263, 0.8339, 0.7542], ["O", 0.8548, 0.4904, 0.5351], ["O", 0.0375, 0.2331, 0.95], ["O", 0.4915, 0.4556, 0.4706], ["O", 0.712, 0.2944, 0.5338], ["O", 0.4846, 0.4365, 0.6443], ["O", 0.4902, 0.2739, 0.9506], ["O", 0.2804, 0.159, 0.8077], ["O", 0.5862, 0.6493, 0.8856], ["O", 0.4693, 0.9863, 0.803], ["O", 0.7235, 0.6156, 0.8091], ["La", 0.7508, 0.645, 0.739], ["O", 0.2108, 0.4116, 0.6889], ["O", 0.0408, 0.597, 0.9087], ["La", 0.8803, 0.6362, 0.8649], ["O", 0.7407, 0.1943, 0.4596], ["La", 0.4313, 0.593, 0.5275], ["O", 0.0349, 0.0746, 0.6337], ["O", 0.1301, 0.1912, 0.7253], ["O", 0.3057, 0.4705, 0.5558], ["O", 0.8651, 0.2189, 0.8135], ["O", 0.7822, 0.0661, 0.7402], ["Al", 0.3292, 0.0254, 0.8268], ["O", 0.5643, 0.6983, 0.963], ["O", 0.1174, 0.1405, 0.4428], ["O", 0.287, 0.4653, 0.9545], ["O", 0.3229, 0.7569, 0.5478], ["La", 0.3495, 0.6082, 0.7609], ["O", 0.1214, 0.8679, 0.5818], ["O", 0.5438, 0.1853, 0.8501], ["O", 0.7942, 0.701, 0.5897], ["O", 0.0886, 0.3, 0.8647], ["O", 0.3135, 0.2355, 0.6309], ["La", 0.4573, 0.8106, 0.6763], ["O", 0.0807, 0.6565, 0.5363], ["O", 0.3655, 0.8573, 0.4474], ["O", 0.9455, 0.005, 0.4715], ["O", 0.5218, 0.1756, 0.6849], ["Al", 0.5859, 0.6229, 0.8342], ["O", 0.1637, 0.6405, 0.6122], ["O", 0.6966, 0.1286, 0.6293], ["O", 0.7177, 0.0161, 0.817], ["La", 0.7251, 0.9839, 0.4899], ["O", 0.76, 0.4333, 0.7406], ["La", 0.1429, 0.7221, 0.681], ["Al", 0.1206, 0.9063, 0.8683], ["Al", 0.4945, 0.8453, 0.7796], ["O", 0.4832, 0.7266, 0.8147], ["Al", 0.8354, 0.0783, 0.792], ["O", 0.0718, 0.043, 0.8857], ["O", 0.353, 0.6187, 0.6863], ["O", 0.0052, 0.1937, 0.546], ["La", 0.7346, 0.3851, 0.8083], ["La", 0.6549, 0.5883, 0.6262], ["O", 0.3211, 0.2515, 0.4684], ["La", 0.1784, 0.4912, 0.8713], ["La", 0.9655, 0.5647, 0.6002], ["O", 0.1036, 0.4145, 0.4999], ["O", 0.8297, 0.9251, 0.5435], ["O", 0.7682, 0.4121, 0.6082], ["O", 0.9601, 0.5914, 0.6702], ["La", 0.4163, 0.939, 0.5266], ["O", 0.8179, 0.4346, 0.8685], ["O", 0.9814, 0.0303, 0.7826], ["La", 0.0077, 0.4033, 0.6974], ["La", 0.0285, 0.9884, 0.5399], ["Al", 0.5887, 0.0583, 0.6593], ["O", 0.0937, 0.8825, 0.7193], ["O", 0.8774, 0.3757, 0.432], ["La", 0.4648, 0.4731, 0.9122], ["Al", 0.7288, 0.4269, 0.5579], ["La", 0.3889, 0.8033, 0.8821], ["O", 0.5151, 0.0344, 0.4644], ["O", 0.7895, 0.8003, 0.4595], ["Al", 0.1032, 0.715, 0.9323], ["O", 0.5999, 0.2203, 0.7765], ["O", 0.5634, 0.8861, 0.9078], ["Al", 0.1083, 0.5701, 0.4942], ["Al", 0.5907, 0.0975, 0.8099], ["O", 0.2752, 0.8645, 0.6565], ["O", 0.2383, 0.466, 0.8008], ["La", 0.2608, 0.457, 0.625], ["O", 0.2348, 0.644, 0.4687], ["O", 0.3424, 0.3506, 0.8778], ["O", 0.5995, 0.8041, 0.5259], ["O", 0.7776, 0.9289, 0.9692], ["La", 0.5438, 0.2469, 0.4936], ["O", 0.9873, 0.8366, 0.8543], ["O", 0.4343, 0.2595, 0.546], ["O", 0.6205, 0.1125, 0.9866], ["O", 0.618, 0.5351, 0.5542], ["O", 0.5372, 0.4757, 0.8311], ["La", 0.3172, 0.2536, 0.7032], ["La", 0.9148, 0.317, 0.5027], ["O", 0.2514, 0.0581, 0.5464], ["La", 0.6683, 0.9038, 0.5903], ["O", 0.4384, 0.4271, 0.7328], ["Al", 0.4692, 0.512, 0.6898], ["La", 0.048, 0.8276, 0.7812], ["O", 0.7873, 0.7622, 0.9088], ["La", 0.696, 0.2546, 0.7137], ["O", 0.0435, 0.3859, 0.6195], ["O", 0.5536, 0.7537, 0.6176], ["O", 0.3861, 0.8038, 0.7457], ["La", 0.9932, 0.0529, 0.704], ["La", 0.9003, 0.2229, 0.6143], ["La", 0.7698, 0.6863, 0.5226], ["Al", 0.6394, 0.7565, 0.9197], ["O", 0.1442, 0.6363, 0.7486], ["O", 0.1873, 0.8125, 0.9044], ["O", 0.8855, 0.2414, 0.6833], ["O", 0.2232, 0.906, 0.8271], ["O", 0.0393, 0.607, 0.8207], ["O", 0.7719, 0.1177, 0.9052], ["La", 0.4152, 0.3202, 0.8132], ["O", 0.5885, 0.0447, 0.5398], ["La", 0.5687, 0.0915, 0.9097]]}, "definitions": "The barrier for holes is the channel's valence edge less the insulator's, and that for electrons is the insulator's conduction edge less the channel's. By our own rule, the glass's valence edge passes over one filled level for every 20 anions, which in oxides usually puts it 0.2 to 0.7 eV under the highest, and with nitrogen can put it further. Its conduction edge passes over up to as many empty levels that are spread over fewer than ten atoms.", "run_times": ["r²SCAN and HSE06 on the channel's crystal in our DFT code (8 atoms): 44 s on 16 vCPUs (Intel Xeon).", "melt, quench and vibrations of the glass with PET-MAD, 6 runs (100 atoms): 1,392 to 1,941 s each on 4 vCPUs (AMD EPYC).", "r²SCAN relaxation of the glass in our DFT code, 6 runs (100 atoms): 110 to 1,092 s each on 16 vCPUs (AMD EPYC, Intel Xeon).", "levels of the glass in our DFT code, once with HSE06 and twice with dielectric-dependent PBE0, 6 runs (100 atoms): 223 to 820 s each on 16 vCPUs (AMD EPYC, Intel Xeon).", "melt and quench of the insulator on the channel with PET-MAD, 10 runs (229 atoms): 606 to 1,008 s each on 16 vCPUs (AMD EPYC, Intel Xeon).", "r²SCAN relaxation of the stack in our DFT code, 10 runs (229 atoms): 385 to 1,187 s each on 16 vCPUs (Intel Xeon)."]}